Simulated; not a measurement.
{"formula": "Er2HfS5", "space_group": "Pnma", "property": "large polarons", "method": {"name": "r²SCAN, by Fröhlich's model and Feynman's solution of it, from the band masses, the Born charges and the vibrations at Γ", "program": "our DFT code", "known_error": "In our tests on six simple semiconductors and halides, the electrons' coupling lay within 20% of the value that follows from measurements in five (listed by Devreese, arXiv:cond-mat/0004497) and was half of it in CuCl (whose measured phonon we took from memory), and holes, edges of d or f bands and compounds of Pb, Bi or Po weren't tested; none of those tests used our PAW files with 4f in the core."}, "notes": ["Spin–orbit coupling is left out. Where an edge is made of the levels of Hf, other than s levels, it can change that carrier's mass severalfold, and the other values change with the mass.", "With 4f held in the core, the band edges are those of the other electrons, and the real crystal may have a 4f level between them.", "Masses are in electron masses, at the polar phonons' energy from each band edge, and α is the Fröhlich coupling. The model leaves out short-range forces, which can trap a carrier whatever its α.", "The remaining notes are on the crystal's structure and ground state.", "Er is calculated as trivalent, with its 4f electrons held in the core, so their moment and levels are left out. Its PAW file is pslibrary's, regenerated with an added f projector that was set by agreement with VASP.", "The gap in r²SCAN is typically 20 to 30% too narrow, by our tests.", "The ground state's values with spin–orbit coupling are our DFT code's without it, plus the changes that VASP finds in r²SCAN, since our DFT code can't add it with our PAW files that hold 4f electrons in the core."], "values": {"electron_frohlich_coupling": 1.17, "electron_polaron_binding_meV": 42, "electron_polaron_mass_m_e": 0.9, "hole_frohlich_coupling": 1.05, "hole_polaron_binding_meV": 38, "hole_polaron_mass_m_e": 0.77, "mean_longitudinal_polar_phonon_meV": 36}, "structure": {"cell": {"a": 11.498, "b": 7.657, "c": 7.207}, "sites": [["Er", "8d", 0.1793, 0.003, 0.0191], ["Hf", "4c", 0.4951, 0.25, 0.0757], ["S", "4c", 0.2078, 0.25, 0.3081], ["S", "4c", 0.3193, 0.25, 0.8299], ["S", "4c", 0.497, 0.25, 0.4485], ["S", "8d", 0.0956, 0.036, 0.6598]], "relaxed_in": "r²SCAN", "starting_structure": "a calculated one from the Materials Project"}, "ground_state": {"method": "r²SCAN", "program": "our DFT code", "energy_above_hull_meV_per_atom": 25, "magnetic_order_without_4f_moments": "none"}, "notes_on_the_results": {"notes": ["ε∞ is 8.00 and ε₀ is 18.0, and 1/ε∞ − 1/ε₀, as a mean over directions, is 0.0694. The longitudinal polar modes that screen most lie between 30 and 43 meV.", "Electrons, at Γ: the conductivity mass is 0.72, and α uses ⟨√m⟩² = 0.73. Summed over the polar modes, α is 1.17, and with a mean phonon of 36 meV the length √(ħ/2mω) is 12.1 Å. The polaron is bound by 42.3 meV, and its mass is 0.90.", "Holes, at Γ: the conductivity mass is 0.63, and α uses ⟨√m⟩² = 0.60. Summed over the polar modes, α is 1.05, and with a mean phonon of 36 meV the length √(ħ/2mω) is 13.3 Å. The polaron is bound by 38.3 meV, and its mass is 0.77.", "Each band within 0.12 eV of an edge is calculated out to 0.4 Å⁻¹ from it, and interpolated smoothly between the calculated directions. The conductivity mass is from the carriers' mean squared speed in those bands, by Boltzmann's weights. Their kT is set to two fifths of the phonons' energy, so that a parabolic band's current would be carried at that energy.", "For the coupling and the range of masses, a band is taken as a parabola in each direction, which understates α and the polaron's mass where it flattens further out. Where it doesn't reach the phonons' energy, the parabola is fitted where it comes nearest to that, and is rough. In the coupling, a split-off band counts by its Boltzmann factor at 300 K, or is left out if it's over 0.04 eV away and flat in some direction. A polaron's mass is the conductivity mass times the factor that Feynman's whole solution gives for the ellipsoid that best fits its band."]}, "run_times": {"this_property": ["Our DFT code, r²SCAN DFPT Γ-point phonons, permittivity and Born charges with their ground state (32 atoms, 24 k-points, 144-point k-mesh for the field's response in a reduced basis): 31 min on 16 vCPUs (AMD EPYC).", "Our DFT code, r²SCAN single point with band energies (32 atoms, 18 k-points, bands at 56 k-points): 24 s on 16 vCPUs (AMD EPYC).", "Together these used 8.3 vCPU-hours."]}}